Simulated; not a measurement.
{"formula": "SrAm2Se4", "space_group": "I-42d", "property": "electric field gradients and quadrupole couplings", "method": {"name": "r²SCAN+rVV10", "program": "dft", "known_error": "In our tests on 74 crystals, none a known magnet or with a U, 83 quadrupole couplings lay typically 10% from the measured ones, but small ones can be far off, and in four salts with nearly degenerate d orbitals Fe's Mössbauer splittings were mostly 1.6 to 3 times too large."}, "notes": ["The gradients are for atoms at rest. Vzz is the tensor's principal value of largest size. A coupling is the size of eQVzz/h, for the isotope's tabulated quadrupole moment Q (Stone, IAEA, INDC(NDS)-0833, 2021).", "Spin–orbit coupling is left out, which can move the gradients at and beside Am. In our tests it moved some heavy elements' by next to nothing, and Bi's in Bi₂Se₃ by over half.", "The gradients are those of the magnetic state, whose order, uneven filling of the orbitals or slight distortion can give a site a gradient or an asymmetry that the structure's symmetry forbids. Where it makes a site's atoms differ, the largest is given. An NQR line leaves out the hyperfine field of that order, which would split it.", "The remaining notes are on the crystal's structure and ground state.", "Nearly all the compounds of Am from which the hull is built are copies of like elements' compounds, so a missing competing phase is likelier than usual.", "A partly filled 5f shell has several states in r²SCAN, and a calculation can end in one that is up to 0.1 eV per atom above the lowest, with another gap and another ranking of the magnetic orders. In our tests against measurement, r²SCAN bound trivalent americium too weakly, by about 0.8 eV for each Am atom, and tetravalent by 0.4. So it can make americium divalent where it really isn't.", "The ground state's moments on americium are the spins alone, without the orbital moments that spin–orbit coupling brings. In trivalent americium, the usual kind, the orbital moment cancels the spin, so americium may really have no moment.", "r²SCAN puts the filled 5f levels of americium too high and the empty ones too low, which can close a gap, and then makes its magnetic order unreliable.", "r²SCAN+rVV10 can give a metal moments that are too large, or that the real one lacks, and can choose the wrong order."], "caution": "Some of these results are doubtful; see the notes after them.", "structure": {"cell": {"a": 8.94, "c": 8.915}, "sites": [["Sr", "4a", 0, 0, 0], ["Am", "8d", 0.3747, 0.25, 0.125], ["Se", "16e", 0.0764, 0.1719, 0.3092]], "relaxed_in": "r²SCAN+rVV10", "starting_structure": "a guess, made by putting other elements into another crystal's structure, with its cell estimated from like compounds, by learned potentials and a fit to DFT's volumes"}, "values": {"sites": {"Sr": {"Vzz_1e21_V_per_m2": 2.36, "asymmetry": 0.0, "Vzz_axis": "along c", "isotope": "87Sr", "quadrupole_coupling_size_MHz": 17.4, "highest_NQR_line_MHz": 2.9}, "Am": {"Vzz_1e21_V_per_m2": null}, "Se": {"Vzz_1e21_V_per_m2": 3.1, "asymmetry": 0.87}}}, "ground_state": {"method": "r²SCAN+rVV10", "program": "dft", "energy_above_hull_meV_per_atom": 41, "magnetic_order": "ferromagnetic"}, "notes_on_the_results": {"notes": ["In 10²¹ V/m², Vzz comes out as +15.3 (asymmetry 0.34) at Am. That isn't given as a value, since the f shell may be partly filled, and this calculation can't be relied on for which of its orbitals are filled.", "At Se, a coarser mesh of k-points may change the gradient by up to a quarter, or by 0.04 × 10²¹ V/m² where it is small.", "Where the asymmetry is near 1, Vzz's sign and axis say little.", "The remaining notes are on the crystal's structure and ground state.", "Spin–orbit coupling takes the ground state's density of states at the Fermi level from 0.71 to 1.00 per eV per atom. So large a change may come from a sharp peak, and is then unreliable."]}, "run_times": {"this_property": ["r²SCAN+rVV10 single point with electric field gradients, 2 runs (14 atoms, spin-polarised): 1.8 min (256 k-points) and 3.2 min (500 k-points) on 16 vCPUs (Intel Xeon)."]}}